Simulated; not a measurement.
{"material": "amorphous Hf₆₀Al₂₀Zr₁₄Si₆ oxide", "nominal_atomic_percent": {"Al": 6.9, "Hf": 20.69, "O": 65.52, "Si": 2.07, "Zr": 4.83}, "how_its_cells_were_made": "The learned potential PET-MAD-S 1.6 cooled 6 melts of about 100 atoms (starting temperature 4200 to 4500 K) at 94 to 280 K/ps, with its pressure corrected to DFT's, to 45% of their starting temperature, and then to 300 K in a few ps. VASP, in r²SCAN+rVV10 without spin, then relaxed each glass's atoms and volume at 0 K. Springs kept the hot anions from pairing. So fast a quench leaves more disorder than a real glass has, and the composition may really crystallise or unmix.", "cell": "Number 2 of 6. One cell's values scatter about the glass's.", "atoms_in_the_cell": {"Al": 8, "Hf": 21, "O": 66, "Si": 2, "Zr": 4}, "structure": {"method": "A learned potential's quench, last relaxed in r²SCAN+rVV10 by our DFT code.", "cubic_cell_side_angstrom": 10.636, "positions_angstrom": {"Al": [[1.87, 2.04, 6.12], [2.71, 6.23, 7.05], [5.47, 7.6, 7.44], [4.94, 9.91, 8.9], [8.03, 9.18, 6.4], [6.62, 7.31, 2.84], [0.35, 0.11, 4.27], [8.49, 4.11, 0.98]], "Hf": [[4.81, 4.5, 8.91], [6.82, 7.03, 10.14], [5.86, 10.01, 1.72], [1.74, 9.46, 10.18], [2.48, 9.63, 6.92], [8.02, 0.24, 3.99], [5.94, 1.84, 6.67], [5.13, 9.64, 4.97], [4.44, 5.98, 4.57], [10.18, 3.53, 9.11], [3.61, 6.66, 1.15], [5.15, 3.8, 1.54], [0.41, 5.03, 5.59], [9.04, 2.56, 6.27], [2.45, 8.94, 3.18], [1.78, 1.47, 1.39], [7.05, 1.41, 9.83], [9.85, 6.71, 0.45], [9.18, 9.91, 1.04], [4.05, 1.74, 3.75], [7.85, 5.86, 6.9]], "O": [[4.71, 9.28, 6.99], [1.84, 0.42, 3.12], [5.52, 10.55, 10.5], [10.12, 8.08, 1.95], [7.04, 7.79, 6.61], [3.34, 4.75, 1.92], [8.81, 2.94, 10.35], [3.24, 9.42, 8.87], [9.72, 6.68, 6.09], [1.72, 7.82, 7.16], [10.49, 5.45, 9.58], [0.31, 8.04, 9.85], [9.28, 9.65, 7.46], [7.56, 0.55, 1.12], [8.76, 9.07, 4.83], [6.37, 5.34, 5.5], [3.8, 2.11, 1.76], [6.1, 0.62, 3.43], [4.46, 0.88, 5.58], [1.12, 2.62, 9.97], [3.56, 3.23, 9.77], [5.14, 5.56, 0.16], [9.69, 0.12, 2.86], [1.07, 5.42, 7.43], [8.6, 6.92, 8.56], [8.09, 6.44, 3.38], [9.04, 4.3, 7.56], [3.28, 7.05, 3.13], [1.41, 0.36, 5.78], [7.3, 2.41, 5.12], [0.87, 10.24, 8.45], [7.46, 9.11, 2.66], [8.3, 8.22, 0.19], [5.11, 3.5, 7.23], [0.46, 3.1, 6.05], [9.03, 4.32, 5.02], [10.13, 1.7, 7.92], [5.19, 3.4, 3.67], [6.06, 3.03, 10.41], [2.82, 8.63, 1.08], [0.9, 2.96, 2.2], [7.98, 5.63, 0.29], [1.57, 6.29, 0.9], [3.44, 5.85, 8.61], [9.96, 4.93, 1.56], [5.72, 8.32, 9.04], [2.54, 5.43, 5.37], [0.53, 10.56, 0.73], [5.58, 7.8, 4.22], [2.68, 2.67, 4.72], [4.19, 10.03, 3.01], [0.68, 8.96, 4.16], [6.28, 5.94, 8.29], [6.93, 10.44, 5.82], [0.46, 5.98, 3.8], [7.28, 3.57, 2.1], [5.69, 7.86, 1.29], [9.02, 0.18, 9.73], [7.65, 2.03, 7.79], [3.16, 9.03, 5.07], [5.65, 0.78, 8.34], [2.73, 0.78, 10.27], [9.6, 1.0, 5.1], [2.57, 1.79, 7.73], [4.32, 6.79, 6.4], [5.71, 5.65, 2.84]], "Si": [[2.55, 2.1, 9.31], [9.97, 0.14, 8.39]], "Zr": [[1.27, 4.88, 2.28], [10.57, 7.0, 8.11], [7.23, 4.33, 3.99], [9.73, 7.59, 3.88]]}}, "density": {"method": "The volume that VASP's r²SCAN+rVV10 gave after the learned potential's quench.", "known_error": "It was 4% from the measured density (root mean square) in 45 oxide glasses and dense films.", "g_per_cm3": 7.51}, "thermal_conductivity": {"method": "Calculated by the harmonic theory of Allen and Feldman, in r²SCAN+rVV10 without spin, by our plane-wave PAW DFT code. That relaxed the cell's atoms again at its volume, to 0.003 eV/Å, and found its force constants by perturbation theory, at 500 eV and Γ. They were interpolated to 4×4×4 wavevectors, with the long-ranged forces of the Born charges. A mode's diffusivity sums its couplings to the others by the heat flux, and we gave that sum's delta function a Gaussian's standard deviation of 1.2 meV, which is four spacings of the lower half of the modes. The modes have Bose–Einstein statistics, and the structure is frozen at every temperature. Anharmonicity, the long free paths of sound waves, any electrons' heat and a film's interfaces are left out.", "known_error": "It usually reads low, and it failed its check on films. For about 55 bulk oxide glasses at room temperature, it gave a median 0.8 of the measured value, and 0.65 to 1.1 for eight in ten. About a quarter of those were measured as diffusivities, which we multiplied by our own heat capacities. For 19 oxide and nitride films the median was 0.8 too, but that range was 0.5 to 1.6, and it predicted the changes between one laboratory's films no better than assuming none. In–Zn and In–Ga–Zn oxides read 0.45 to 0.75, and no oxide of Hf or Zr could be checked. Other temperatures are nearly unchecked, and the cold values can be much lower still, as Si₃N₄'s was at 100 K.", "cautions": ["Some of these results are doubtful; see the notes after them."], "at_300_k_w_per_m_k": 0.839, "along_x_y_and_z_at_300_k_w_per_m_k": [0.859, 0.755, 0.904], "by_temperature_w_per_m_k": {"100 K": 0.398, "150 K": 0.556, "200 K": 0.68, "250 K": 0.772, "300 K": 0.839, "400 K": 0.926, "500 K": 0.975, "600 K": 1.0}, "notes_on_the_results": {"cautions": ["In this cell, some interpolated modes away from Γ are imaginary, and are left out."]}}, "dielectric_response": {"method": "Perturbation theory in r²SCAN+rVV10 by our DFT code, on a shifted 2×2×2 mesh, with the ions' part from the harmonic modes at Γ. One soft mode can dominate that part in a cell.", "known_error": "These weren't themselves checked against measurements. In 356 oxide cells both constants were a median 2% above those of a method in VASP, whose static constant erred by about 25% against measured oxides. That one was 1.6 to 1.8 times too high for five of nine films with much La or Zr, and only 0.4 to 0.6 of the four highest measured constants, those of Nb₂O₅, SrTa₂O₆, LaLuO₃ and a bismuth borate.", "electronic_dielectric_constant": 4.02, "static_dielectric_constant": 18.9, "mean_born_charges_e": {"Al": 3.03, "Hf": 4.88, "O": -2.33, "Si": 3.58, "Zr": 4.99}}, "notes_on_the_results": {"remarks": ["1 of the 6 melts showed Bragg peaks at first, and ended amorphous only when cooled again, faster."]}, "run_times": ["r²SCAN+rVV10 relaxation, perturbation theory with a field and Allen–Feldman sums in our DFT code (101 atoms): 717 s on 16 vCPUs (AMD EPYC)."]}